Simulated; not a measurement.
{"material": "amorphous Hf₆₄Si₂₀Zr₁₆ oxynitride with 12% N", "nominal_atomic_percent": {"Hf": 22.17, "N": 7.84, "O": 57.52, "Si": 6.93, "Zr": 5.54}, "how_its_cells_were_made": "The learned potential PET-MAD-S 1.6 cooled 6 melts of about 102 atoms (starting temperature 4300 to 4500 K) at 94 to 99 K/ps, with its pressure corrected to DFT's, to 45% of their starting temperature, and then to 300 K in a few ps. VASP, in r²SCAN+rVV10 without spin, then relaxed each glass's atoms and volume at 0 K. Springs kept the hot anions from pairing. So fast a quench leaves more disorder than a real glass has, and the composition may really crystallise or unmix.", "cell": "Number 1 of 6. One cell's values scatter about the glass's.", "atoms_in_the_cell": {"Hf": 22, "N": 8, "O": 58, "Si": 7, "Zr": 6}, "structure": {"method": "A learned potential's quench, last relaxed in r²SCAN+rVV10 by our DFT code.", "cubic_cell_side_angstrom": 10.821, "positions_angstrom": {"Hf": [[9.81, 0.47, 5.16], [5.26, 8.62, 1.43], [9.42, 6.24, 6.63], [1.75, 9.64, 3.7], [6.44, 5.37, 3.0], [0.49, 4.22, 1.36], [7.93, 0.72, 2.34], [8.05, 3.77, 8.11], [9.72, 3.77, 4.34], [6.61, 2.73, 4.84], [0.74, 1.07, 1.74], [4.47, 0.35, 4.47], [7.76, 8.46, 3.68], [4.01, 2.72, 2.13], [2.45, 9.46, 10.76], [10.58, 6.89, 3.79], [3.61, 4.38, 5.6], [6.96, 7.55, 9.01], [0.35, 3.31, 7.45], [4.92, 2.03, 7.58], [0.01, 6.65, 9.4], [9.82, 9.5, 7.76]], "N": [[5.91, 7.34, 3.06], [7.32, 5.49, 1.05], [8.95, 7.37, 4.89], [10.52, 7.58, 7.67], [0.48, 0.43, 3.7], [9.7, 0.22, 1.33], [8.81, 7.57, 10.29], [4.01, 9.29, 3.55]], "O": [[2.97, 3.67, 3.79], [6.7, 2.84, 6.89], [7.95, 8.59, 7.62], [3.84, 1.64, 9.32], [7.97, 2.62, 1.76], [2.56, 0.18, 5.18], [10.23, 5.14, 2.82], [0.51, 2.89, 2.96], [4.25, 4.09, 7.65], [5.47, 4.51, 4.7], [0.21, 8.51, 2.68], [1.78, 10.11, 1.71], [6.21, 0.64, 8.43], [4.22, 10.22, 0.8], [8.49, 1.93, 4.22], [7.83, 4.34, 3.98], [7.42, 0.72, 0.1], [4.46, 10.67, 6.75], [2.38, 5.79, 6.41], [5.24, 2.03, 0.63], [2.43, 2.6, 0.73], [8.56, 0.04, 6.77], [5.49, 8.68, 7.81], [9.67, 2.2, 8.26], [3.09, 1.18, 3.03], [7.89, 5.81, 8.01], [8.65, 10.2, 3.86], [3.97, 4.9, 10.34], [10.76, 5.39, 5.26], [2.09, 5.4, 1.26], [8.34, 3.26, 10.03], [10.09, 5.56, 0.36], [6.21, 8.78, 5.13], [8.85, 7.48, 2.06], [6.06, 3.74, 9.25], [5.4, 6.31, 8.8], [9.79, 10.3, 9.6], [3.56, 7.54, 0.53], [10.43, 4.96, 8.29], [0.16, 10.17, 6.32], [0.73, 8.39, 10.57], [6.17, 8.83, 10.48], [2.9, 8.45, 6.92], [1.96, 6.32, 9.59], [2.08, 3.14, 6.29], [5.59, 1.8, 3.28], [5.23, 4.29, 1.94], [3.52, 9.78, 9.1], [6.37, 0.64, 5.3], [1.63, 0.52, 10.36], [4.42, 2.3, 5.64], [9.04, 4.06, 6.34], [1.53, 2.84, 8.98], [1.53, 7.76, 4.76], [10.68, 2.55, 0.43], [4.08, 6.98, 5.1], [10.72, 2.3, 5.57], [6.75, 9.82, 2.19]], "Si": [[4.02, 9.35, 7.65], [2.37, 1.94, 10.0], [2.92, 6.07, 0.03], [8.67, 6.4, 0.73], [4.86, 4.84, 8.97], [2.62, 7.25, 5.88], [4.95, 8.09, 4.27]], "Zr": [[6.69, 10.13, 6.81], [9.94, 9.04, 0.75], [5.55, 0.32, 10.34], [1.81, 1.99, 4.6], [9.3, 1.42, 10.24], [6.78, 3.51, 0.49]]}}, "density": {"method": "The volume that VASP's r²SCAN+rVV10 gave after the learned potential's quench.", "known_error": "It was 4% from the measured density (root mean square) in 45 oxide glasses and dense films.", "g_per_cm3": 7.48}, "thermal_conductivity": {"method": "Calculated by the harmonic theory of Allen and Feldman, in r²SCAN+rVV10 without spin, by our plane-wave PAW DFT code. That relaxed the cell's atoms again at its volume, to 0.003 eV/Å, and found its force constants by perturbation theory, at 500 eV and Γ. They were interpolated to 4×4×4 wavevectors, with the long-ranged forces of the Born charges. A mode's diffusivity sums its couplings to the others by the heat flux, and we gave that sum's delta function a Gaussian's standard deviation of 1.2 meV, which is four spacings of the lower half of the modes. The modes have Bose–Einstein statistics, and the structure is frozen at every temperature. Anharmonicity, the long free paths of sound waves, any electrons' heat and a film's interfaces are left out.", "known_error": "It usually reads low, and it failed its check on films. For about 55 bulk oxide glasses at room temperature, it gave a median 0.8 of the measured value, and 0.65 to 1.1 for eight in ten. About a quarter of those were measured as diffusivities, which we multiplied by our own heat capacities. For 19 oxide and nitride films the median was 0.8 too, but that range was 0.5 to 1.6, and it predicted the changes between one laboratory's films no better than assuming none. In–Zn and In–Ga–Zn oxides read 0.45 to 0.75, and no oxide of Hf or Zr could be checked. Other temperatures are nearly unchecked, and the cold values can be much lower still, as Si₃N₄'s was at 100 K.", "at_300_k_w_per_m_k": 0.759, "along_x_y_and_z_at_300_k_w_per_m_k": [0.761, 0.75, 0.767], "by_temperature_w_per_m_k": {"100 K": 0.381, "150 K": 0.519, "200 K": 0.624, "250 K": 0.702, "300 K": 0.759, "400 K": 0.833, "500 K": 0.875, "600 K": 0.9}}, "dielectric_response": {"method": "Perturbation theory in r²SCAN+rVV10 by our DFT code, on a shifted 2×2×2 mesh, with the ions' part from the harmonic modes at Γ. One soft mode can dominate that part in a cell.", "known_error": "These weren't themselves checked against measurements. In 356 oxide cells both constants were a median 2% above those of a method in VASP, whose static constant erred by about 25% against measured oxides. That one was 1.6 to 1.8 times too high for five of nine films with much La or Zr, and only 0.4 to 0.6 of the four highest measured constants, those of Nb₂O₅, SrTa₂O₆, LaLuO₃ and a bismuth borate.", "electronic_dielectric_constant": 4.3, "static_dielectric_constant": 16.1, "mean_born_charges_e": {"Hf": 4.85, "N": -2.95, "O": -2.37, "Si": 3.61, "Zr": 4.85}}, "run_times": ["r²SCAN+rVV10 relaxation, perturbation theory with a field and Allen–Feldman sums in our DFT code (101 atoms): 850 s on 16 vCPUs (AMD EPYC)."]}